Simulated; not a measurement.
{"formula": "Sr2CuNSe", "space_group": "P4/mmm", "property": "spin–orbit splittings at the band edges", "method": {"name": "r²SCAN with spin–orbit coupling", "program": "dft", "known_error": "In our tests on 11 semiconductors with no atom heavier than tellurium, r²SCAN's split-off energies were typically 5% under the measured ones (in Carrier and Wei, arXiv:cond-mat/0403409), while its gaps are usually too narrow, and its spin splittings have had only one test against measurement (Sakano et al., arXiv:1205.3005)."}, "notes": ["The bands, and so the gap, were made self-consistent with spin–orbit coupling, with no atom moved.", "The crystal has an inversion, which with time reversal keeps every level twofold, so no band's spins are split.", "The remaining notes are on the crystal's structure and ground state.", "r²SCAN puts Cu's and Ag's filled d levels too high, so such a compound's gap is typically 0.6 to 1.1 eV too narrow, and can close."], "structure": {"cell": {"a": 5.295, "c": 3.774}, "sites": [["Sr", "2e", 0, 0.5, 0.5], ["Cu", "1a", 0, 0, 0], ["N", "1b", 0, 0, 0.5], ["Se", "1c", 0.5, 0.5, 0]], "relaxed_in": "r²SCAN", "starting_structure": "a calculated one from the Alexandria database"}, "values": {"r²SCAN_gap_without_the_coupling_eV": 0.13, "r²SCAN_gap_with_the_coupling_eV": 0.12, "valence_top_at": "Z", "conduction_bottom_at": "Γ", "valence_spin_splitting_meV": 0, "valence_spin_splitting_coefficient_α_eV_Å": 0, "conduction_spin_splitting_meV": 0, "conduction_spin_splitting_coefficient_α_eV_Å": 0}, "ground_state": {"method": "r²SCAN", "program": "dft", "energy_above_hull_meV_per_atom": 98, "magnetic_order": "none"}, "notes_on_the_results": {"notes": ["Without the coupling, neither edge is a threefold level that lies clear of the other bands, so no split-off energy is given."]}, "run_times": {"this_property": ["r²SCAN+SOC single point with band energies (5 atoms, 175 k-points, with a search for the band edges over many further k-points): 15 s on 16 vCPUs (Intel Xeon)."]}}